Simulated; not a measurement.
{"material": "amorphous SiO₂/largely crystalline HfO₂ with an oxide layer of 50% Mg and 50% Th", "family": "dipole layers between amorphous silica and largely crystalline hafnia", "design": {"dopant": "Th", "codopant": "Mg", "share": 50}, "added_cations_1e14_per_cm2": {"Mg": 3.63, "Th": 3.63}, "method": "Learned potentials made this structure. NEP89 quenched the two films, and PET-MAD relaxed them, and then, with every mass set to 25 u, melted the middle of the stack at 5000 K, held it at 3200 K for 4.5 ps, cooled it to 1400 K in 9 ps and then to 100 K, and relaxed it. r²SCAN at 500 eV (PAW, Γ point, dipole correction) then relaxed it for up to 12 steps, towards 0.12 eV/Å. Atoms tagged 0 stayed where the potentials put them, and those tagged 2 moved as one body. The undoped stacks' and crystalline oxides' values were calculated beforehand in the DFT code, with the same PAW files. A threshold shift is the vacuum step of a blank, which is the same stack with a layer of HfO₂, less this stack's.", "check_against_measurements": "This method missed its check: for six elements, differences between mean shifts were 0.32 V off, where 0.25 was allowed and predicting no change gives 0.44. That supports a large change's direction, and not its size. The other quantities are unchecked. No measured shift was compared for Th.", "limits": "There is no silicon channel, gate metal or fixed charge, and the layer was put at the interface by hand. The potentials have no explicit long-range electrostatics. PET-MAD's energies favour large dipoles more than r²SCAN's do, so it probably exaggerates differences between layers. The slab's free faces can set its gap. The melt's height is fixed by an assumed volume for each oxide, which the added thickness mostly repeats.", "note": "This is one small glass. Its step scatters from glass to glass by 0.6 to 1.2 V, depending on the layer, so only the mean of many is a prediction. A state's shares are as the DFT code divides it among the atoms, and another division would give other shares.", "zero_of_the_shifts": "The blank only adds HfO₂ to HfO₂, which should shift nothing, yet its vacuum step lies 0.26 ± 0.05 V from that of the stack with no layer, for an unknown cause. So the zero of these shifts is unsure by about that much, and those from the blank were mostly more negative than the measured ones.", "threshold_shift_of_all_cells_V": {"mean": -0.279, "standard_error": 0.066, "cells": 128, "mean_from_the_stack_with_no_layer": -0.014}, "r2SCAN": {"vacuum_step_hafnia_less_silica_eV": -1.622, "slab_gap_eV": 4.015, "highest_filled_state_shares": {"O": 0.95, "Si": 0.04, "Hf": 0.0, "Mg": 0.01, "Th": 0.0}, "lowest_empty_state_shares": {"O": 0.4, "Si": 0.0, "Hf": 0.59, "Mg": 0.0, "Th": 0.01}, "threshold_shift_V": -0.08, "largest_force_left_eV_per_angstrom": 0.142, "dopants": {"Mg": {"effective_coordination_number": 4.03, "oxygen_bond_angstrom": 2.028, "share_of_its_oxygens_on_Si": 0.43, "share_of_its_oxygens_on_Hf": 0.57}, "Th": {"effective_coordination_number": 5.77, "oxygen_bond_angstrom": 2.348, "share_of_its_oxygens_on_Si": 0.4, "share_of_its_oxygens_on_Hf": 0.55}}, "Si_O_Si_bridges": 42, "oxygens_on_one_Si": 12, "O_O_bonds": 0}, "structure_from_the_learned_potentials": {"cell_angstrom": [10.5, 10.5, 29.0], "elements": "O O O O O Si Si Si Si O Si Si O O O O O O O O Si Si O O Si Si O O O O Si O O Si Si O O Si O O Si Si Si Si O Si O O O O O O Si Si O O O Si O O O O O Si O O O O O Si O O Hf O Hf Hf Hf Hf O O O O O O O O O O O Hf O O O O O O O O O O O O O O Hf Hf Hf O O O O O Hf Hf Hf O O O O O Hf Hf Hf Hf Hf Hf O Hf O Hf Hf O O O O O Hf Hf O O Hf O O O O Mg O O Mg Th Mg O O Th O O O O Mg Th Th O O O", "tags": "01101001111001001110010101100011110000111111101110000111000000000011100122111121112121122122212112121221121221212121121212212222112211112122211211111111111111111111", "positions_angstrom": [[1.5, 6.109, 8.773], [9.295, 0.549, 9.951], [1.2, 9.842, 11.846], [9.453, 1.032, 5.446], [0.338, 7.174, 12.913], [4.208, 8.184, 6.451], [9.647, 2.476, 6.241], [9.86, 6.482, 11.86], [1.896, 9.87, 10.412], [3.502, 9.46, 10.557], [7.258, 3.979, 9.702], [3.072, 6.487, 8.64], [7.533, 4.379, 8.142], [10.187, 4.918, 11.578], [8.498, 3.562, 5.828], [2.8, 2.696, 7.765], [2.019, 0.967, 9.938], [10.163, 2.258, 11.98], [9.661, 5.8, 16.089], [9.347, 2.106, 7.804], [7.524, 4.675, 6.556], [8.918, 1.573, 11.174], [7.769, 8.031, 7.885], [1.632, 3.734, 12.811], [6.704, 9.218, 7.915], [0.404, 7.336, 9.077], [6.624, 4.646, 14.284], [3.265, 4.152, 5.681], [8.193, 6.123, 6.172], [9.105, 8.671, 5.645], [10.495, 3.719, 12.594], [3.721, 2.789, 11.305], [8.168, 0.634, 12.275], [5.291, 2.348, 11.092], [9.963, 10.041, 5.958], [0.976, 9.902, 5.438], [5.645, 8.907, 6.73], [2.952, 1.328, 8.63], [5.451, 0.702, 11.173], [9.708, 4.048, 13.99], [5.551, 4.217, 13.188], [4.097, 6.649, 11.835], [8.053, 0.179, 13.858], [3.002, 2.868, 12.761], [9.895, 7.111, 10.348], [2.338, 2.895, 6.209], [6.061, 2.883, 12.429], [3.625, 6.571, 10.248], [7.375, 5.339, 10.468], [3.351, 7.867, 7.804], [0.69, 3.065, 6.076], [9.98, 10.101, 7.58], [4.397, 5.188, 6.319], [4.849, 10.184, 10.033], [5.922, 9.163, 9.376], [4.025, 3.838, 13.74], [5.934, 4.643, 6.116], [2.359, 10.478, 6.053], [3.961, 5.355, 7.888], [3.424, 9.337, 5.631], [2.252, 0.192, 7.685], [2.692, 1.472, 5.459], [4.458, 0.77, 8.894], [8.807, 7.499, 6.778], [10.143, 7.243, 7.641], [4.354, 6.725, 5.704], [1.206, 8.719, 9.45], [8.185, 2.793, 10.399], [5.805, 3.166, 9.802], [9.003, 0.622, 8.361], [7.481, 0.161, 7.932], [5.231, 5.404, 12.099], [3.978, 5.022, 23.133], [5.128, 3.271, 23.558], [5.734, 6.738, 17.44], [8.259, 5.749, 14.625], [8.129, 5.002, 19.412], [2.818, 8.638, 19.47], [10.378, 3.281, 23.562], [1.442, 10.25, 19.891], [1.682, 5.431, 17.614], [9.136, 3.337, 19.056], [2.686, 3.279, 23.509], [9.314, 1.178, 17.591], [5.449, 5.022, 21.744], [4.497, 2.992, 16.485], [4.292, 10.256, 16.7], [5.448, 8.524, 21.741], [10.375, 10.28, 23.557], [0.206, 10.262, 18.103], [7.933, 10.278, 23.507], [7.975, 8.528, 21.55], [5.449, 1.526, 21.739], [1.666, 1.268, 17.762], [2.683, 10.276, 23.504], [6.82, 10.127, 19.902], [1.522, 3.319, 19.923], [2.727, 1.531, 21.549], [6.475, 1.506, 18.074], [2.726, 8.53, 21.545], [1.655, 8.667, 17.805], [5.125, 10.274, 23.554], [5.123, 6.772, 23.557], [6.752, 3.338, 19.906], [2.603, 1.6, 19.497], [1.314, 10.281, 22.031], [8.143, 1.582, 19.319], [7.976, 5.027, 21.552], [10.374, 6.777, 23.558], [4.273, 6.705, 16.042], [7.931, 6.781, 23.508], [4.438, 8.147, 18.381], [6.567, 3.275, 22.032], [5.5, 10.156, 18.279], [1.317, 3.281, 22.034], [3.96, 10.485, 19.509], [6.885, 6.835, 19.801], [7.978, 1.53, 21.551], [6.88, 8.666, 17.692], [7.935, 3.278, 23.509], [2.683, 4.939, 19.311], [3.976, 8.524, 23.13], [9.226, 8.527, 23.135], [5.505, 3.456, 18.097], [6.563, 6.774, 22.033], [9.229, 5.027, 23.136], [2.682, 6.779, 23.5], [3.981, 1.524, 23.133], [1.948, 6.8, 19.896], [8.178, 8.454, 19.345], [6.564, 10.276, 22.032], [0.198, 8.53, 21.745], [0.782, 0.551, 15.43], [3.938, 3.041, 19.261], [9.397, 6.634, 18.998], [7.164, 7.002, 15.687], [9.23, 1.53, 23.136], [0.248, 6.879, 17.349], [0.199, 1.533, 21.746], [2.727, 5.024, 21.547], [1.312, 6.778, 22.029], [4.504, 5.35, 18.458], [6.631, 9.988, 14.273], [0.197, 5.028, 21.743], [8.469, 1.477, 14.756], [3.246, 8.479, 16.298], [9.316, 10.195, 19.581], [1.451, 7.341, 15.614], [4.951, 9.269, 13.527], [3.075, 1.394, 15.72], [6.77, 6.686, 11.575], [3.186, 9.346, 14.478], [8.399, 6.576, 12.716], [0.973, 9.122, 13.891], [5.191, 7.867, 12.095], [6.929, 4.987, 17.718], [3.05, 6.487, 13.042], [1.669, 3.353, 15.567], [7.964, 8.808, 15.901], [2.565, 5.456, 15.095], [10.084, 2.427, 15.866], [9.104, 9.471, 14.316], [9.539, 8.691, 17.352], [2.959, 1.453, 13.46]]}, "structure_after_r2SCAN": {"cell_angstrom": [10.5, 10.5, 29.0], "elements": "O O O O O Si Si Si Si O Si Si O O O O O O O O Si Si O O Si Si O O O O Si O O Si Si O O Si O O Si Si Si Si O Si O O O O O O Si Si O O O Si O O O O O Si O O O O O Si O O Hf O Hf Hf Hf Hf O O O O O O O O O O O Hf O O O O O O O O O O O O O O Hf Hf Hf O O O O O Hf Hf Hf O O O O O Hf Hf Hf Hf Hf Hf O Hf O Hf Hf O O O O O Hf Hf O O Hf O O O O Mg O O Mg Th Mg O O Th O O O O Mg Th Th O O O", "tags": "01101001111001001110010101100011110000111111101110000111000000000011100122111121112121122122212112121221121221212121121212212222112211112122211211111111111111111111", "positions_angstrom": [[1.5, 6.109, 8.773], [9.34, 0.527, 9.928], [1.117, 9.81, 11.745], [9.453, 1.032, 5.446], [0.33, 7.058, 12.798], [4.208, 8.184, 6.451], [9.647, 2.476, 6.241], [9.834, 6.454, 11.721], [1.855, 9.872, 10.348], [3.452, 9.432, 10.497], [7.304, 3.93, 9.669], [3.072, 6.487, 8.64], [7.533, 4.379, 8.142], [10.125, 4.904, 11.332], [8.498, 3.562, 5.828], [2.8, 2.696, 7.765], [1.998, 0.976, 9.918], [10.28, 2.253, 11.882], [9.691, 5.537, 15.996], [9.347, 2.106, 7.804], [7.524, 4.675, 6.556], [9.006, 1.606, 11.104], [7.769, 8.031, 7.885], [1.697, 3.881, 12.462], [6.704, 9.218, 7.915], [0.413, 7.345, 9.047], [6.645, 4.614, 14.123], [3.265, 4.152, 5.681], [8.193, 6.123, 6.172], [9.105, 8.671, 5.645], [10.556, 3.767, 12.379], [3.786, 2.813, 11.018], [8.149, 0.755, 12.174], [5.334, 2.267, 10.942], [9.963, 10.041, 5.958], [0.976, 9.902, 5.438], [5.645, 8.907, 6.73], [2.952, 1.328, 8.63], [5.41, 0.621, 11.186], [9.767, 4.131, 13.764], [5.596, 4.219, 12.982], [4.142, 6.734, 11.769], [8.179, 0.342, 13.758], [2.993, 2.918, 12.431], [9.84, 7.173, 10.265], [2.338, 2.895, 6.209], [6.101, 2.882, 12.243], [3.649, 6.604, 10.206], [7.308, 5.271, 10.468], [3.351, 7.867, 7.804], [0.69, 3.065, 6.076], [9.98, 10.101, 7.58], [4.397, 5.188, 6.319], [4.812, 10.134, 10.006], [5.91, 9.135, 9.361], [4.052, 3.791, 13.456], [5.934, 4.643, 6.116], [2.359, 10.478, 6.053], [3.961, 5.355, 7.888], [3.424, 9.337, 5.631], [2.252, 0.192, 7.685], [2.692, 1.472, 5.459], [4.458, 0.77, 8.894], [8.807, 7.499, 6.778], [10.143, 7.243, 7.641], [4.354, 6.725, 5.704], [1.205, 8.728, 9.366], [8.327, 2.837, 10.332], [5.944, 2.975, 9.642], [9.003, 0.622, 8.361], [7.481, 0.161, 7.932], [5.263, 5.487, 12.017], [4.208, 5.07, 22.666], [5.358, 3.319, 23.09], [5.966, 6.808, 17.12], [8.31, 5.671, 14.417], [8.286, 5.023, 18.911], [3.016, 8.707, 19.024], [10.608, 3.329, 23.094], [1.665, 10.305, 19.416], [1.86, 5.34, 17.234], [9.292, 3.397, 18.24], [2.916, 3.327, 23.041], [9.382, 1.083, 17.157], [5.678, 5.07, 21.277], [4.407, 3.198, 16.109], [4.419, 10.424, 16.356], [5.677, 8.572, 21.274], [10.604, 10.328, 23.089], [0.45, 10.287, 17.517], [8.162, 10.326, 23.04], [8.204, 8.576, 21.083], [5.679, 1.574, 21.272], [1.733, 1.497, 17.409], [2.913, 10.324, 23.037], [7.053, 10.272, 19.448], [1.73, 3.364, 19.49], [2.957, 1.579, 21.082], [6.616, 1.594, 17.595], [2.955, 8.578, 21.077], [1.912, 8.711, 17.352], [5.355, 10.322, 23.087], [5.352, 6.82, 23.089], [7.032, 3.374, 19.451], [2.818, 1.639, 19.057], [1.543, 10.329, 21.564], [8.3, 1.563, 18.83], [8.206, 5.075, 21.085], [10.604, 6.825, 23.09], [4.476, 6.794, 15.732], [8.161, 6.829, 23.04], [4.657, 8.25, 17.965], [6.796, 3.323, 21.565], [5.688, 10.228, 17.854], [1.546, 3.329, 21.566], [4.18, 10.538, 19.118], [7.055, 6.844, 19.265], [8.208, 1.578, 21.084], [7.092, 8.766, 17.312], [8.165, 3.326, 23.042], [2.913, 4.965, 18.923], [4.205, 8.572, 22.663], [9.456, 8.575, 22.668], [5.626, 3.492, 17.603], [6.792, 6.822, 21.565], [9.459, 5.075, 22.669], [2.911, 6.827, 23.033], [4.211, 1.572, 22.665], [2.135, 6.846, 19.428], [8.467, 8.502, 18.878], [6.794, 10.324, 21.564], [0.427, 8.578, 21.278], [0.944, 0.239, 15.446], [4.181, 3.078, 18.901], [9.607, 6.655, 18.722], [7.334, 7.044, 15.415], [9.459, 1.578, 22.669], [0.39, 6.78, 17.013], [0.429, 1.581, 21.278], [2.956, 5.072, 21.08], [1.541, 6.826, 21.562], [4.7, 5.404, 18.083], [6.768, 10.113, 14.198], [0.427, 5.076, 21.276], [8.643, 1.648, 14.606], [3.508, 8.555, 15.975], [9.552, 10.188, 19.115], [1.491, 7.188, 15.32], [5.092, 9.465, 13.288], [3.032, 1.38, 15.323], [6.795, 6.773, 11.406], [3.306, 9.45, 14.207], [8.384, 6.577, 12.576], [1.032, 8.993, 13.754], [5.249, 7.955, 11.968], [7.072, 4.982, 17.236], [3.099, 6.589, 12.966], [1.652, 3.296, 15.18], [8.078, 8.867, 15.541], [2.826, 5.365, 14.955], [10.094, 2.786, 15.872], [9.228, 9.597, 14.073], [9.739, 8.592, 16.967], [2.83, 1.488, 13.082]]}, "run_times": ["melt and quench of 2 cells with the learned potential PET-MAD, 64 runs (164 atoms): 2,047 to 6,307 s each on 4 vCPUs (AMD EPYC, Intel Xeon).", "r²SCAN relaxation, 128 runs (164 atoms): 174 to 1,179 s each on 16 vCPUs (AMD EPYC, Intel Xeon).", "HSE06 single point, 4 runs (164 atoms): 700 to 747 s each on 16 vCPUs (AMD EPYC)."]}